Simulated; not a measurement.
{"formula": "Cs2Cu2Sb2Se5", "space_group": "P-1", "property": "effective masses", "method": {"name": "r²SCAN+rVV10 without spin–orbit coupling or phonons, as the bare bands' conductivity masses, averaged over each edge's carriers at 300 K", "program": "The DFT code and BoltzTraP2 26.3.1"}, "notes": ["A carrier's mass is the harmonic mean over directions.", "The distance to the next band is the least at one k-point, among the states within 0.1 eV of the edge.", "Spin–orbit coupling on its heavy atoms can change the masses markedly.", "Values are capped at 50 mₑ. A heavier mass is only rough, and the interpolation's noise can make it far too light.", "Coordinates of k are in the reciprocal axes of the conventional cell.", "The remaining notes are on the crystal's structure and ground state.", "r²SCAN+rVV10 puts Cu's and Ag's filled d levels too high, so such a compound's gap is typically 0.6 to 1.1 eV too narrow, and can close."], "caution": "Some of these results are doubtful; see the notes after them.", "values": {"electron_mass_mₑ": 1.2, "electron_masses_by_direction_mₑ": {"at 25° from the normal to the bc plane": 0.87, "at 20° from [101]": 1.0, "at 8° from b": 3.5}, "electron_density_of_states_mass_mₑ": 2.4, "effective_density_of_conduction_states_at_300_K_per_cm3": 9.1e+19, "conduction_bottom_at": "near k = (0.12, 0.02, 0.21)", "distance_to_the_next_conduction_band_eV": 0.12, "hole_mass_mₑ": 1.4, "hole_masses_by_direction_mₑ": {"along a": 0.48, "at 5° from c": 28, "at 5° from the normal to the ac plane": "over 50"}, "hole_density_of_states_mass_mₑ": 3.6, "effective_density_of_valence_states_at_300_K_per_cm3": 1.7e+20, "valence_top_at": "zone-boundary point k = (0, 0, 0.5)", "distance_to_the_next_valence_band_eV": 0.21}, "structure": {"cell": {"a": 7.589, "b": 8.762, "c": 10.285, "alpha": 91.85, "beta": 92.28, "gamma": 103.56}, "sites": [["Cs", "2i", 0.2354, 0.4467, 0.386], ["Cs", "2i", 0.2366, 0.302, 0.9041], ["Cu", "2i", 0.0947, 0.9913, 0.6094], ["Cu", "2i", 0.3734, 0.8691, 0.5719], ["Sb", "2i", 0.3006, 0.856, 0.8813], ["Sb", "2i", 0.3187, 0.9215, 0.2617], ["Se", "2i", 0.0161, 0.1154, 0.1862], ["Se", "2i", 0.0718, 0.8001, 0.4221], ["Se", "2i", 0.2434, 0.6793, 0.0872], ["Se", "2i", 0.3498, 0.6538, 0.7149], ["Se", "2i", 0.4155, 0.16, 0.6092]], "relaxed_in": "r²SCAN+rVV10", "starting_structure": "a measured one from the Crystallography Open Database"}, "ground_state": {"method": "r²SCAN+rVV10", "program": "dft", "energy_above_hull_meV_per_atom": 6, "magnetic_order": "none"}, "notes_on_the_results": {"notes": ["Holes, whose edge lies at the zone-boundary point k = (0, 0, 0.5): 0.48 mₑ along a, 28.4 at 5° from c and 83 at 5° from the normal to the ac plane, with a harmonic mean of 1.40. Their density-of-states mass, with all bands and valleys, is 3.63 mₑ. At the edge's own wavevector, the next band lies 0.43 eV lower. Among the states within 0.1 eV of the edge, that vertical distance falls to about 0.21 eV.", "The gap of these bands, 0.95 eV, is well under HSE06's with spin–orbit coupling, 1.60, so their edges may be other states than the real ones, or have other shapes."], "on_the_method": {"known_error": "These bands' gap is far from HSE06's, which our tests don't cover, and a light band's mass can then be off by a factor of two or more."}}, "run_times": {"this_property": ["r²SCAN+rVV10 single point with band energies, 6 runs (22 atoms, 36 k-points): from 14 s (bands at 1 k-point) to 99 s (bands at 275 k-points) on 16 vCPUs (AMD EPYC), summing to 6.2 min.", "BoltzTraP2, band interpolation and Boltzmann transport (22 atoms, 6 bands, 553 irreducible k-points): 5 s on 4 vCPUs (AMD EPYC).", "Together these used 1.7 vCPU-hours."]}}